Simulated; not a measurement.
{"formula": "C4H12N10O8", "space_group": "P-1", "property": "spin–orbit splittings at the band edges", "method": {"name": "r²SCAN with spin–orbit coupling", "program": "dft", "known_error": "In our tests on 11 semiconductors with no atom heavier than tellurium, r²SCAN's split-off energies were typically 5% under the measured ones (in Carrier and Wei, arXiv:cond-mat/0403409), while its gaps are usually too narrow, and its spin splittings have had only one test against measurement (Sakano et al., arXiv:1205.3005)."}, "notes": ["The bands, and so the gap, were made self-consistent with spin–orbit coupling, with no atom moved.", "The crystal has an inversion, which with time reversal keeps every level twofold, so no band's spins are split.", "Coordinates of k are in the reciprocal axes of the conventional cell."], "caution": "The crystal's structure or ground state is in some doubt; see the notes after the results.", "structure": {"cell": {"a": 6.272, "b": 6.735, "c": 8.194, "alpha": 69.21, "beta": 84.22, "gamma": 71.49}, "sites": [["C", "2i", 0.0608, 0.3886, 0.0041], ["C", "2i", 0.21, 0.0468, 0.0768], ["H", "2i", 0.0958, 0.3103, 0.402], ["H", "2i", 0.206, 0.3246, 0.5576], ["H", "2i", 0.2803, 0.9487, 0.6173], ["H", "2i", 0.2967, 0.6739, 0.6874], ["H", "2i", 0.3759, 0.7807, 0.818], ["H", "2i", 0.4681, 0.2444, 0.3592], ["O", "2i", 0.1601, 0.4673, 0.7023], ["O", "2i", 0.2249, 0.2355, 0.4816], ["O", "2i", 0.2698, 0.7595, 0.337], ["O", "2i", 0.3651, 0.6834, 0.0976], ["N", "2i", 0.0988, 0.2033, 0.1442], ["N", "2i", 0.1533, 0.3345, 0.8598], ["N", "2i", 0.2478, 0.1151, 0.9051], ["N", "2i", 0.2861, 0.8157, 0.1781], ["N", "2i", 0.3708, 0.7883, 0.6917]], "relaxed_in": "r²SCAN+rVV10", "starting_structure": "a measured one from the Crystallography Open Database"}, "values": {"r²SCAN_gap_without_the_coupling_eV": 1.8, "r²SCAN_gap_with_the_coupling_eV": 1.8, "valence_top_at": "zone-boundary point k = (0, 0.5, 0.5)", "conduction_bottom_at": "zone-boundary point k = (0, 0, 0.5)", "valence_spin_splitting_meV": 0, "valence_spin_splitting_coefficient_α_eV_Å": 0, "conduction_spin_splitting_meV": 0, "conduction_spin_splitting_coefficient_α_eV_Å": 0}, "ground_state": {"method": "r²SCAN+rVV10", "program": "dft", "energy_above_hull_meV_per_atom": 390, "magnetic_order": "none"}, "notes_on_the_results": {"notes": ["Without the coupling, neither edge is a threefold level that lies clear of the other bands, so no split-off energy is given.", "The remaining notes are on the crystal's structure and ground state.", "In our tests on crystals of molecules, so narrow a gap in r²SCAN+rVV10 was typically 25 to 40% narrower than HSE06's, which may itself be too narrow."]}, "run_times": {"this_property": ["r²SCAN single point, 2 runs (34 atoms): 6 s (36 k-points) and 11 s (120 k-points) on 16 vCPUs (AMD EPYC).", "r²SCAN single point with band energies, 2 runs (34 atoms, 36 k-points): 9 s (bands at 45 k-points) and 10 s (bands at 129 k-points) on 16 vCPUs (AMD EPYC).", "r²SCAN+SOC single point with band energies (34 atoms, 36 k-points, with a search for the band edges over many further k-points): 19 s on 16 vCPUs (AMD EPYC).", "Together these used 15 vCPU-minutes."]}}